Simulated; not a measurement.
{"what": "the Si 2p and O 1s XPS lines at a defect", "defect": "a dangling bond on Si, backed by three O", "place": "3.1 Å into the amorphous SiO₂ from interface 1, Si(001) under SiO₂", "stack": "SiO₂ on Si(001)", "series": ["XPS lines: the dangling bonds of one stack, in a stack of SiO₂ on Si(001)"], "model": "The clean cell has 258 atoms and is 12.2 × 12.2 Å in the plane. It repeats 18 Å of Si and 12 Å of amorphous SiO₂, with no vacuum. In the plane the Si has r²SCAN's lattice constant (a = 5.444 Å). The film is one small, fully bonded network of about 2.3 g/cm³, which stands in for the glass. The channel's atoms with one, two and three bonds to O number 2, 6 and 2 at interface 1, and 4, 5 and 2 at interface 2. The cell is one of 48 networks that were annealed by switching bonds under a model of springs, with six H atoms on chosen sorts of site. The learned potential PET-MAD relaxed the lowest, and r²SCAN chose among eight for a low energy, a clean gap, a small field in the channel and a usual density. The cell was aged until 47 anneals and pushes with PET-MAD proposed nothing that r²SCAN put 0.01 eV lower. r²SCAN then relaxed its atoms and its period. A real interface has many local structures, and this is only one.", "method": "XPS binding energies by ΔSCF in VASP 6.6.1, with plane waves to 420 eV and PAW potentials, in the screened hybrid HSE06, the meta-GGA r²SCAN and the GGA PBEsol, each self-consistent. A binding energy is the total energy with one core electron taken from one atom, less the ground state's, with the atoms held. The valence electrons relax about the hole. The hole is spherical and has no spin, and the other core electrons are frozen, so there are no multiplets, spin–orbit splittings, satellites or widths. The structures were relaxed beforehand in our DFT code's HSE06. The runs have the one k-point (¼, ¼, ¼). The electron leaves the cell, and the hole's periodic images are removed by this study's own solution of Komsa and Pasquarello's model, with the layers' calculated optical permittivities. That leaves a lone hole at its nearest interface, with the thick layer on each side going on for ever, and with any layer of under 8.5 Å between them as it is. No layer has free carriers. The defect has the lowest form that a search found near its site, from starts that were built by rule or proposed by learned potentials. It's named as it was built, and its bonds show what it became. Only a few of the added and near atoms have a hole. Most near ones were picked for a bond to an added atom or for the largest change of their potential in our DFT code, so they aren't typical. Each charge has the spin that a search for lower electronic states found in our DFT code, and keeps it with the hole. Of the charges that stayed at the defect, those given are up to three that HSE06 has lowest as the Fermi level crosses the gap of Si, with the one at its top, and the neutral one of a bare O vacancy. None under −4 was tried, and those over +4 only for some impurities and added protons. The defect's own images are removed by that model too, with static permittivities, and its cell is lined up with the clean stack at the far atoms. The PAW files are H, O and Si_GW. VASP's warning from BRMIX comes once, as a charged cell's run starts from neutral atoms' densities, and is harmless there. Where mixing didn't settle, a run went on by direct minimisation, and any error from FEXCP is that first try's.", "known_errors": "Against measurements, this study's HSE06 values (r²SCAN's at metals) were off on average by 0.32 eV (28.4%) in 55 shifts of atoms at interfaces or defects (with the right sign in 50 of the 51 of 0.3 eV or more), 0.33 eV (12.1%) in 16 shifts between layers (with the right sign in 16 of the 16 of 0.3 eV or more) and 0.42 eV (42% of a typical shift of 1 eV) in 38 lines counted from another element's or from a metal's Fermi level. Our marks are 25% with nine right signs in ten for each of the first two groups, and 0.5 eV for the third. By those, the first misses. Without GeO₂'s values, whose miss led us to change Ge's PAW file, the first group was 0.29 eV (26.6%) off, and the first misses. 49 more measured values have no calculated one. A measured peak's assignment to a bonding is itself often inferred, and some were measured on another shell, as Ga's and Ge's 3d. Of the shifts in the first two groups, Si's 36 were 0.20 eV (10.8%) off; O's 12 were 0.50 eV (32.1%) off. As a test of the frozen core, HSE06's shifts between gas molecules were set against all-electron ΔSCF in PySCF: Si 2p was, on average over 5 shifts, 0.26 eV (12%) too large; O 1s was, on average over 15 shifts, 0.02 eV (1%) off. In r²SCAN, a cell of twice the area moved six shifts in three clean stacks by up to 0.04 eV (4% of a shift of 1 eV), and a 4 × 4 mesh of k-points by up to 0.01. A shift between two layers includes this model's interface dipole. Its error can only be judged from the band offsets, which have the functional's own error too. In our DFT code's HSE06 its barrier for holes from Si into amorphous SiO₂, as a mean over its interfaces, is 0.74 eV (17%) under the median of 4 laboratories' measurements. Over this study's defects the size checks average 0.02, 0.03 and 0.07 eV at charges 0, ±1 and ±2 (about 9, 3 and 6% of the initial-state changes), though far-reaching forms have none. At ±3 and ±4, where few have one, the correction for the defect's images averages 0.4 eV (25%). No higher charge has one, so those are the least sure. ", "notes": ["An unpaired electron splits the lines of the atoms that it lies on, and the values are of the mean.", "No value is given where the hole pulls an empty level under the filled ones, and draws electrons into it, which sudden photoemission need not do. That is so in r²SCAN and PBEsol for Si138 in charge +1 and Si138 in charge 0.", "A hole and its periodic images can pull an empty level under the filled ones, and the lowest state then has electrons in that level, which sudden photoemission need not put there. Where that happened or was likely, or the run didn't settle, the value is instead that of the state which direct minimisation reaches from the ground state's orbitals, with no empty bands, of which VASP warns. That is so in PBEsol for O208 in charge +1, and in r²SCAN and PBEsol for Si157 in charge +1.", "No value is given where it wasn't run, as r²SCAN's hole had drawn electrons into an empty level. That is so in HSE06 for Si138 in charge 0."], "conventions": "A shift is positive where the binding energy is higher, and counts from a layer's mean line in the clean stack: Si 2p from that of the Si and O 1s from that of the amorphous SiO₂. A mean line is that of the layer's regular inner atoms, with their mean initial state and the mean screening of up to three of them. A shift's initial-state part is that of the core's Kohn–Sham level in the ground state, and its final-state part is the rest, which comes from how the hole is screened. Each binding energy is calculated as a difference from the same line in a gas, and put on an absolute scale by the measured Si 2p at 107.3 eV in SiH₄ (as given in Ozaki, arXiv:1607.05544, 2016) and O 1s at 539.9 eV in H₂O (as given in Huang, J. Chem. Theory Comput., 20, 7990, 2024). A shift uses no measured value. The valence edge of Si is its bulk's, at the layer's middle in the clean stack, in each functional's own bands, and a crystal's includes spin–orbit coupling. Its distance from this cell's last filled level is our DFT code's, with r²SCAN's for PBEsol. A measurement from the Fermi level is higher by that level's height over the edge. An IAO charge is an atom's charge in our DFT code's intrinsic atomic orbitals, in HSE06, without the hole. Atoms keep their numbers in the clean stack. A depth counts from the plane that divides two layers, which an interface's own atoms can lie on either side of. Both interfaces are Si(001) under SiO₂. Added atoms follow the last. A change is an atom's binding energy with the defect, less its own in the clean stack. Places in Å count from the defect's centre, with z across the layers. A size check is what a cell of twice the area, relaxed again, would add to a line's initial-state part, going by the potential at that atom in our DFT code's HSE06. The values don't include it.", "mean_lines_of_the_clean_stack": [{"line": "Si 2p", "layer": "Si", "inner_atoms": 90, "of_which_a_hole_counts_in_the_mean": 1, "shift_eV": "the zero", "Si 2p binding energy from the valence edge of Si, eV": {"HSE06": 99.15, "r²SCAN": 99.29, "PBEsol": 99.62}, "standard_deviation_of_their_initial_state_shifts_in_PBEsol_eV": 0.07, "slope_of_the_layer's_initial_state_shifts_along_z_in_PBEsol_eV_per_nm": 0.03, "part of the line that is screening by the other layers, in the continuum model, eV": 0.02}, {"line": "Si 2p", "layer": "amorphous SiO₂", "inner_atoms": 23, "of_which_a_hole_counts_in_the_mean": 3, "shift_eV": {"HSE06": 4.09, "r²SCAN": 4.21, "PBEsol": 3.82}, "Si 2p binding energy from the valence edge of Si, eV": {"HSE06": 103.24, "r²SCAN": 103.5, "PBEsol": 103.43}, "standard_deviation_of_their_initial_state_shifts_in_PBEsol_eV": 0.13, "slope_of_the_layer's_initial_state_shifts_along_z_in_PBEsol_eV_per_nm": 0.11, "part of the line that is screening by the other layers, in the continuum model, eV": -0.22}, {"line": "O 1s", "layer": "amorphous SiO₂", "inner_atoms": 42, "of_which_a_hole_counts_in_the_mean": 3, "shift_eV": "the zero", "O 1s binding energy from the valence edge of Si, eV": {"HSE06": 532.3, "r²SCAN": 532.63, "PBEsol": 532.79}, "standard_deviation_of_their_initial_state_shifts_in_PBEsol_eV": 0.1, "slope_of_the_layer's_initial_state_shifts_along_z_in_PBEsol_eV_per_nm": 0.11, "part of the line that is screening by the other layers, in the continuum model, eV": -0.22}], "the_same_atoms_in_the_clean_stack": [{"atom": "Si138", "place": "3.1 Å into the amorphous SiO₂ from interface 1", "bonds_angstrom": {"H139": 1.46, "O241": 1.616, "O177": 1.62, "O176": 1.642}, "iao_charge": 1.56, "Si 2p shift, eV": {"HSE06": 3.31, "r²SCAN": 3.43, "PBEsol": 3.08}, "parts_of_PBEsol's_shift_eV": {"initial_state": 0.91, "final_state": 2.17}}, {"atom": "O208", "place": "4.7 Å into the amorphous SiO₂ from interface 1", "bonds_angstrom": {"Si145": 1.626, "Si157": 1.629}, "bond_angles_degrees": [128], "iao_charge": -0.92, "O 1s shift, eV": {"HSE06": 0.0, "r²SCAN": -0.02, "PBEsol": -0.02}, "parts_of_PBEsol's_shift_eV": {"initial_state": 0.09, "final_state": -0.11}}, {"atom": "Si157", "place": "5.3 Å into the amorphous SiO₂ from interface 1", "bonds_angstrom": {"O220": 1.608, "O177": 1.61, "O258": 1.625, "O208": 1.629}, "iao_charge": 1.84, "Si 2p shift, eV": {"HSE06": 4.14, "r²SCAN": 4.25, "PBEsol": 3.86}, "parts_of_PBEsol's_shift_eV": {"initial_state": 1.5, "final_state": 2.36}}], "with_the_defect": [{"charge": "+1", "net_spin_moment_mu_B": 0, "Fermi levels at which our DFT code's HSE06 has it lowest of the charges that stayed at the defect, in eV over the valence edge of Si where that layer comes nearest, in a gap of 1.13 eV": [0.0, 0.25], "place": "3.4 Å into the amorphous SiO₂ from interface 1", "new_bonds_angstrom": {"Si138–O208": 1.85}, "atoms_with_a_hole": [{"atom": "Si138", "which": "0.0 Å from the defect's centre", "place": "3.4 Å into the amorphous SiO₂ from interface 1", "bonds_angstrom": {"O241": 1.574, "O176": 1.58, "O177": 1.62, "O208": 1.846}, "iao_charge": 1.84, "Si 2p shift, eV": {"HSE06": 5.77}, "change_eV": {"HSE06": 2.45}, "size_check_eV": -0.02}, {"atom": "O208", "which": "1.8 Å from the defect's centre", "place": "4.3 Å into the amorphous SiO₂ from interface 1", "bonds_angstrom": {"Si145": 1.759, "Si157": 1.772, "Si138": 1.846}, "bond_angles_degrees": [86, 123, 126], "iao_charge": -0.86, "O 1s shift, eV": {"HSE06": 2.76, "r²SCAN": 2.68, "PBEsol": 2.57}, "parts_of_PBEsol's_shift_eV": {"initial_state": 3.06, "final_state": -0.49}, "change_eV": {"HSE06": 2.76, "r²SCAN": 2.7, "PBEsol": 2.59}, "parts_of_PBEsol's_change_eV": {"initial_state": 2.97, "final_state": -0.38}, "size_check_eV": 0.0}, {"atom": "Si157", "which": "2.5 Å from the defect's centre", "place": "5.3 Å into the amorphous SiO₂ from interface 1", "bonds_angstrom": {"O220": 1.568, "O258": 1.595, "O177": 1.63, "O208": 1.772}, "iao_charge": 1.85, "Si 2p shift, eV": {"HSE06": 6.0, "r²SCAN": 6.1, "PBEsol": 5.62}, "parts_of_PBEsol's_shift_eV": {"initial_state": 3.31, "final_state": 2.31}, "change_eV": {"HSE06": 1.86, "r²SCAN": 1.85, "PBEsol": 1.76}, "parts_of_PBEsol's_change_eV": {"initial_state": 1.8, "final_state": -0.04}, "size_check_eV": -0.02}], "near_atoms_angstrom": {"Si138": [0.0, 0.0, 0.0], "O241": [0.23, -1.5, 0.41], "O176": [0.11, 0.32, -1.54], "O177": [-1.18, 0.68, 0.88], "O208": [1.14, 1.17, 0.86], "Si157": [-0.25, 1.54, 1.9], "Si148": [0.28, 1.8, -2.33], "Si167": [1.06, -2.59, 1.31], "Si145": [2.13, 2.33, -0.01], "O232": [1.32, 2.6, -1.36], "O258": [-0.15, 0.86, 3.33], "O207": [-1.16, 2.54, -2.17], "O253": [2.59, -2.16, 1.11], "O220": [-0.4, 3.1, 1.77], "O192": [0.71, -2.44, 2.88], "O221": [3.55, 1.67, -0.27], "O252": [0.71, -4.06, 0.77]}, "PBEsol's initial-state changes of the near atoms' lines, with no hole, eV": {"Si138 2p": 2.33, "O241 1s": 1.52, "O176 1s": 1.49, "O177 1s": 1.61, "O208 1s": 2.97, "Si157 2p": 1.8, "Si148 2p": 0.83, "Si167 2p": 0.88, "Si145 2p": 1.5, "O232 1s": 1.01, "O258 1s": 1.37, "O207 1s": 0.63, "O253 1s": 0.68, "O220 1s": 1.44, "O192 1s": 0.73, "O221 1s": 1.0, "O252 1s": 0.75}}, {"charge": "0", "net_spin_moment_mu_B": 1, "hirshfeld_spins_in_dft's_HSE06": {"Si138": 0.72}, "Fermi levels at which our DFT code's HSE06 has it lowest of the charges that stayed at the defect, in eV over the valence edge of Si where that layer comes nearest, in a gap of 1.13 eV": [0.26, 1.13], "place": "3.1 Å into the amorphous SiO₂ from interface 1", "atoms_with_a_hole": [{"atom": "Si138", "which": "0.0 Å from the defect's centre", "place": "3.1 Å into the amorphous SiO₂ from interface 1", "bonds_angstrom": {"O241": 1.62, "O177": 1.626, "O176": 1.65}, "bond_angles_degrees": [108, 108, 111], "iao_charge": 1.4, "size_check_eV": 0.0}, {"atom": "O208", "which": "3.4 Å from the defect's centre", "place": "4.7 Å into the amorphous SiO₂ from interface 1", "bonds_angstrom": {"Si145": 1.626, "Si157": 1.628}, "bond_angles_degrees": [128], "iao_charge": -0.92, "O 1s shift, eV": {"HSE06": 0.0, "r²SCAN": -0.02, "PBEsol": -0.02}, "parts_of_PBEsol's_shift_eV": {"initial_state": 0.11, "final_state": -0.13}, "change_eV": {"HSE06": 0.0, "r²SCAN": 0.0, "PBEsol": 0.0}, "parts_of_PBEsol's_change_eV": {"initial_state": 0.01, "final_state": -0.01}, "size_check_eV": 0.0}, {"atom": "Si157", "which": "3.0 Å from the defect's centre", "place": "5.3 Å into the amorphous SiO₂ from interface 1", "bonds_angstrom": {"O220": 1.607, "O177": 1.613, "O258": 1.625, "O208": 1.628}, "iao_charge": 1.84, "Si 2p shift, eV": {"HSE06": 4.11, "r²SCAN": 4.21, "PBEsol": 3.82}, "parts_of_PBEsol's_shift_eV": {"initial_state": 1.53, "final_state": 2.29}, "change_eV": {"HSE06": -0.04, "r²SCAN": -0.04, "PBEsol": -0.05}, "parts_of_PBEsol's_change_eV": {"initial_state": 0.02, "final_state": -0.07}, "size_check_eV": 0.0}], "near_atoms_angstrom": {"Si138": [0.0, 0.0, 0.0], "O241": [0.76, -1.28, 0.65], "O177": [-0.11, 1.15, 1.15], "O176": [0.87, 0.62, -1.26], "Si157": [0.88, 1.93, 2.16], "Si148": [1.15, 2.12, -1.86], "Si167": [1.78, -2.14, 1.54], "O208": [2.4, 1.86, 1.58], "O207": [-0.26, 2.96, -1.83], "H141": [-1.05, -3.42, 0.0], "O232": [2.17, 2.89, -0.88], "O140": [-1.74, -3.33, 0.66], "O253": [3.27, -1.59, 1.25], "O247": [-2.68, 2.76, -0.63], "O258": [0.78, 1.24, 3.63], "O256": [-2.19, 1.54, -2.87], "O182": [-1.13, -0.57, -3.76]}, "PBEsol's initial-state changes of the near atoms' lines, with no hole, eV": {"Si138 2p": 0.33, "O241 1s": 0.09, "O177 1s": 0.07, "O176 1s": 0.12, "Si157 2p": 0.02, "Si148 2p": 0.02, "Si167 2p": 0.02, "O208 1s": 0.01, "O207 1s": 0.01, "O232 1s": 0.01, "O140 1s": 0.0, "O253 1s": 0.01, "O247 1s": 0.0, "O258 1s": 0.01, "O256 1s": -0.01, "O182 1s": -0.01}}], "agreement_of_the_functionals_on_the_changes": {"margin": 0.1, "all methods": {"on_each_atom's_sign": {"agree": 2, "disagree": 0, "too_close_to_tell": 2}, "on_each_pair's_order": {"agree": 5, "disagree": 0, "too_close_to_tell": 1}}, "r²SCAN against HSE06": {"on_each_atom's_sign": {"agree": 2, "disagree": 0, "too_close_to_tell": 2}, "on_each_pair's_order": {"agree": 5, "disagree": 0, "too_close_to_tell": 1}, "mean_difference": -0.0175, "mean_absolute_difference_as_percent_of_the_mean_size": 1.5, "mean_absolute_difference_in_changes_between_atoms_as_percent_of_their_mean_size": 1.9}, "PBEsol against HSE06": {"on_each_atom's_sign": {"agree": 2, "disagree": 0, "too_close_to_tell": 2}, "on_each_pair's_order": {"agree": 5, "disagree": 0, "too_close_to_tell": 1}, "mean_difference": -0.07, "mean_absolute_difference_as_percent_of_the_mean_size": 6.0, "mean_absolute_difference_in_changes_between_atoms_as_percent_of_their_mean_size": 5.8}}, "median minutes for one hole on 32 CPUs, with each functional starting from the last one's orbitals": {"PBEsol": 5.1, "r²SCAN": 6.3, "HSE06": 22.9}, "run_times": ["single points of the ground state in VASP, in PBEsol, then r²SCAN, then HSE06, 3 runs (257 to 258 atoms): 1,615 to 4,161 s each on 32 vCPUs (AMD EPYC, Intel Xeon).", "single points with a core hole in VASP, in PBEsol, then r²SCAN, then HSE06, 14 runs (257 to 258 atoms): 1,542 to 4,467 s each on 32 vCPUs (AMD EPYC, Intel Xeon).", "single points with a core hole and no empty bands in VASP, from PBEsol's ground state, in PBEsol, then r²SCAN, 4 runs (257 atoms): 650 to 1,655 s each on 32 vCPUs (AMD EPYC, Intel Xeon).", "single points with a core hole and no empty bands in VASP, from PBEsol's ground state, in PBEsol (257 atoms): 324 s on 32 vCPUs (AMD EPYC).", "single points with a core hole in VASP, in PBEsol, then r²SCAN (257 atoms): 1,845 s on 32 vCPUs (AMD EPYC)."]}